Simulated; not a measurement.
{"formula": "YbPdF4", "space_group": "I4/mcm", "property": "electric field gradients and quadrupole couplings", "method": {"name": "r²SCAN", "program": "dft", "known_error": "In our tests on 74 crystals, none a known magnet or with a U, 83 quadrupole couplings lay typically 10% from the measured ones, but small ones can be far off, and in four salts with nearly degenerate d orbitals Fe's Mössbauer splittings were mostly 1.6 to 3 times too large."}, "notes": ["The gradients are for atoms at rest. Vzz is the tensor's principal value of largest size.", "Spin–orbit coupling is left out, which can move the gradients at and beside Yb. In our tests it moved some heavy elements' by next to nothing, and Bi's in Bi₂Se₃ by over half.", "The gradients are those of the magnetic state, whose order, uneven filling of the orbitals or slight distortion can give a site a gradient or an asymmetry that the structure's symmetry forbids. Where it makes a site's atoms differ, the largest is given.", "The remaining notes are on the crystal's structure and ground state.", "r²SCAN binds trivalent Yb too weakly, by about 0.6 eV for each Yb atom beyond its usual error, and divalent YbCl₂ by 0.4, in our tests against measurement. It also puts Yb's filled 4f levels too high, which narrows the gap of a compound of divalent Yb or closes it.", "Beside the open 4f shell of trivalent Ce, Eu or Yb, the gap in r²SCAN usually opens at the 4f levels, and was 4 to 8 times too narrow in our tests on five oxides.", "r²SCAN can choose the wrong magnetic order, or give one to a crystal that really has none."], "caution": "The crystal's structure or ground state is in some doubt; see the notes after the results.", "values": {"sites": {"Yb": {"Vzz_1e21_V_per_m2": null}, "Pd": {"Vzz_1e21_V_per_m2": null}, "F": {"Vzz_1e21_V_per_m2": -5.36, "asymmetry": 0.71, "Vzz_axis": "at 78° to its shortest bond (to Pd)"}}}, "structure": {"cell": {"a": 5.32, "c": 11.564}, "sites": [["Yb", "4a", 0, 0, 0.25], ["Pd", "4d", 0, 0.5, 0], ["F", "16l", 0.1891, 0.6891, 0.147]], "relaxed_in": "r²SCAN", "starting_structure": "a calculated one from the Open Quantum Materials Database"}, "ground_state": {"method": "r²SCAN", "program": "dft", "energy_above_hull_meV_per_atom": 132, "magnetic_order": "antiferromagnetic", "kind_of_order_is_decided_in_this_method": false}, "notes_on_the_results": {"notes": ["In 10²¹ V/m², Vzz comes out as +12.9 (asymmetry 0.00) at Yb. That isn't given as a value, since the f shell may be partly filled, and this calculation can't be relied on for which of its orbitals are filled.", "In 10²¹ V/m², Vzz comes out as −12.7 (asymmetry 0.21) at Pd. That isn't given as a value, since it's what is left of large parts that cancel, on which our codes have disagreed.", "By Löwdin's projections, F's p orbital along the axis of Vzz holds 1.91 electrons, and the two across it 1.86 each on average. These counts move charge from anions to cations, so they compare only between sites with like neighbours, and to about 0.03 electron. In our tests an imbalance of under 0.2 electron followed the gradient poorly.", "The remaining notes are on the crystal's structure and ground state.", "The magnetic order is undecided, since the lowest states are too close to rank with confidence.", "The ground state's band edges weren't searched for again with spin–orbit coupling, so its gap with that may be too wide."]}, "run_times": {"this_property": ["r²SCAN single point with electric field gradients, 4 runs (24 atoms, spin-polarised): from 2.1 min to 11 min (both of those: 576 k-points) on 16 vCPUs, summing to 23 min.", "r²SCAN single point (24 atoms, 300 k-points, spin-polarised): 2.2 min on 16 vCPUs (Intel Xeon).", "Together these used 6.7 vCPU-hours."]}}